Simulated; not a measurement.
{"formula": "Y2Pd2O5", "space_group": "P4_2/m", "property": "electric field gradients and quadrupole couplings", "method": {"name": "r²SCAN", "program": "dft", "known_error": "In our tests on 74 crystals, 83 quadrupole couplings of various elements lay typically 10% from the measured ones, and within 25% four times in five, though small ones can be far off."}, "notes": ["The gradients are for atoms at rest. Vzz is the tensor's principal value of largest size. A coupling is the size of eQVzz/h, for the isotope's tabulated quadrupole moment Q (Stone, IAEA, INDC(NDS)-0833, 2021). A site's number counts its element's sites in the structure's order.", "The remaining notes are on the crystal's structure and ground state.", "In our tests on compounds of Rh, Ir, Pd, Pt or Au with oxygen or a halogen, the gap in r²SCAN was typically 30 to 50% narrower than HSE06's, which may itself be too wide."], "caution": "Some of these results are doubtful; see the notes after them.", "values": {"sites": {"Y": {"Vzz_1e21_V_per_m2": 1.48, "asymmetry": 0.94}, "Pd": {"Vzz_1e21_V_per_m2": null}, "O1": {"Vzz_1e21_V_per_m2": -0.28, "asymmetry": 0.0, "Vzz_axis": "along c", "isotope": "17O", "quadrupole_coupling_size_MHz": 0.173, "highest_NQR_line_MHz": 0.052}, "O2": {"Vzz_1e21_V_per_m2": -7.78, "asymmetry": 0.93, "Vzz_axis": "at 87° to its shortest bond (to Pd)", "isotope": "17O", "quadrupole_coupling_size_MHz": 4.82, "highest_NQR_line_MHz": 1.29}}}, "structure": {"cell": {"a": 6.405, "c": 5.465}, "sites": [["Y", "4j", 0.1028, 0.2557, 0], ["Pd", "4j", 0.4046, 0.703, 0], ["O", "2e", 0, 0, 0.25], ["O", "8k", 0.1891, 0.6064, 0.2415]], "relaxed_in": "r²SCAN", "starting_structure": "a guess, made by putting other elements into another crystal's structure, and relaxing or resizing it with learned potentials"}, "ground_state": {"method": "r²SCAN", "program": "dft", "energy_above_hull_meV_per_atom": 3, "magnetic_order": "none"}, "notes_on_the_results": {"notes": ["In 10²¹ V/m², Vzz comes out as −9.49 (asymmetry 0.31) at Pd. That isn't given as a value, since it's what is left of large parts that cancel, on which our codes have disagreed.", "By Löwdin's projections, O1's p orbital along the axis of Vzz holds 1.66 electrons, and the two across it 1.66 each on average; O2's p orbital along the axis of Vzz holds 1.77 electrons, and the two across it 1.60 each on average. These counts move charge from anions to cations, so they compare only between sites with like neighbours, and to about 0.03 electron. In our tests an imbalance of under 0.2 electron followed the gradient poorly.", "Where the asymmetry is near 1, Vzz's sign and axis say little."]}, "run_times": {"this_property": ["r²SCAN single point with electric field gradients (18 atoms, 160 k-points): 20 s on 4 vCPUs (AMD EPYC).", "r²SCAN single point (18 atoms, 160 k-points): 20 s on 4 vCPUs (AMD EPYC).", "Together these used 2.7 vCPU-minutes."]}}